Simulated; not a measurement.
{"material": "amorphous Ta₂O₅ on monolayer MoTe₂", "family": "amorphous insulators on monolayer channels", "design": {"channel": "MoTe2", "host": "Ta", "guest": null, "share": 0.1, "nitrogen": 0}, "what": "one periodic stack of amorphous Ta₂O₅ and monolayer MoTe₂, with two interfaces", "formula": "Mo12Ta38H8O99Te24", "method": "A stack is periodic, with one perfect trigonal prismatic sheet of 12 formula units between the two faces of a film of the insulator. The film was melted and quenched alone by the learned potential PET-MAD, with every mass set to 25 u, and four hydrogens on each face, which extra anions balance (two H₂O in an oxide). Restraints kept it within 21 Å, the anions apart, and each hydrogen on an anion near its face. That potential, with D3's dispersion, laid the sheet on the film and set the stack's height. Then r²SCAN+rVV10 relaxed its atoms for up to about eight steps at Γ, and r²SCAN at one other k-point lined up the sheet and the film's middle by the potentials at their atoms. The insulator's edges are medians over 6 cells of the glass alone, which PET-MAD quenched and r²SCAN relaxed. They are from PBE0 with 1/ε∞ of exact exchange, in one snapshot of PET-MAD's zero-point and 300 K vibrations. The sheet is cut from the 2H crystal, as r²SCAN+rVV10 relaxes that. Its edges are the free sheet's in HSE06, each moved as spin–orbit coupling moves r²SCAN's. The code is our DFT code, but for the crystal, the spin–orbit shifts and the glass's ε∞, which are VASP's.", "check_against_measurements": {"summary": "This method failed its check, against 20 barriers for holes by photoemission on MoS₂ and WS₂ of one or more layers. A change of insulator was 1.31 eV off (root mean square), where 0.5 was allowed and predicting no change gives 1.28. The values were 1.0 eV off, and the worst, one each of TiO₂ and ZnO, 2.5 eV. Three changes of channel on silica were 0.95 eV off, against 0.57. Six conduction edges by internal photoemission were from 0.4 eV too low to 1.4 eV too high. These figures are from before hydrogen was tethered to the anions in the melt. The channel's gap, which the barrier for electrons subtracts, is unchecked, as are the density, the permittivity and the bonds.", "properties": {}}, "caveats": ["The barriers rest on the dipoles of the film's faces, which the potential and the assumed amount of hydrogen set, and the standard errors leave that out. The potential feels no long-range field, and nothing keeps a film unpolarised. So a stack's barriers are for the film's middle, between faces whose own can differ by 2 eV. An insulator that is grown on a sheet may meet it quite differently, and its screening of the sheet's gap isn't included.", "A stack has a gap if r²SCAN gives it over 0.3 eV at its one k-point. The others are averaged in, and the mean is unsound if they are the majority.", "By our own rule, a cell is partly crystallised if its cations' strongest Bragg peak is over half a perfect crystal's. Glassy ones have 0.15 to 0.4 of it, and some lie between.", "The hybrid's gaps of these glasses can miss those of real films by about 2 eV either way. Silica's is 9.9 eV against a measured 8.9 (Afanas'ev and Stesmans, 2000).", "The quick quench leaves defects in some films, such as molecules of water, or silicon with under four anions."], "this_stack": {"electron_barrier_ev": 0.858, "hole_barrier_ev": 3.448, "r2scan_gap_at_one_k_point_ev": 1.529}, "mean_of_all_stacks": {"electron_barrier_ev": 0.472, "hole_barrier_ev": 3.834, "percent_with_a_gap": 100.0}, "partly_crystallised": false, "strongest_bragg_peak_of_the_cations": 0.234, "closest_pair_across_without_hydrogen": {"atoms": "Te–O", "angstrom": 3.17}, "hydrogens_on_no_anion": 0, "quench_ps": 13.8, "structure_from_learned_potential": {"lattice_angstrom": [[12.271, 0.0, 0.0], [-6.135, 10.627, 0.0], [0.0, 0.0, 26.7]], "sites_fractional": [["Mo", 0.1631, 0.6556, 0.0735], ["Te", 0.8307, 0.3222, 0.005], ["Te", 0.8307, 0.3229, 0.14], ["Mo", 0.3298, 0.9899, 0.0736], ["Te", 0.9979, 0.6556, 0.0052], ["Te", 0.9963, 0.6566, 0.1401], ["Mo", 0.1628, 0.1552, 0.0723], ["Te", 0.8316, 0.8225, 0.0042], ["Te", 0.8318, 0.8225, 0.1387], ["Mo", 0.3308, 0.4891, 0.0726], ["Te", 0.9964, 0.1561, 0.0047], ["Te", 0.9953, 0.1549, 0.1387], ["Mo", 0.4972, 0.8226, 0.0723], ["Te", 0.1642, 0.4901, 0.0058], ["Te", 0.1645, 0.4889, 0.1405], ["Mo", 0.4962, 0.3214, 0.0731], ["Te", 0.1646, 0.9895, 0.0051], ["Te", 0.162, 0.9893, 0.1403], ["Mo", 0.6652, 0.6561, 0.0717], ["Te", 0.3304, 0.3222, 0.0054], ["Te", 0.3294, 0.3215, 0.14], ["Mo", 0.8299, 0.9884, 0.0716], ["Te", 0.4971, 0.6553, 0.0052], ["Te", 0.4999, 0.6567, 0.1386], ["Mo", 0.6643, 0.1564, 0.0726], ["Te", 0.3282, 0.8229, 0.0067], ["Te", 0.3311, 0.8227, 0.1403], ["Mo", 0.8311, 0.4891, 0.0724], ["Te", 0.4962, 0.1552, 0.0058], ["Te", 0.4979, 0.1561, 0.1404], ["Mo", 0.9979, 0.823, 0.072], ["Te", 0.662, 0.4862, 0.0059], ["Te", 0.6648, 0.4897, 0.1393], ["Mo", 0.9971, 0.3232, 0.0725], ["Te", 0.6632, 0.9891, 0.0048], ["Te", 0.6641, 0.9891, 0.1393], ["O", 0.5137, 0.9713, 0.7312], ["O", 0.128, 0.7424, 0.4394], ["Ta", 0.0886, 0.0301, 0.8206], ["Ta", 0.1896, 0.4448, 0.7116], ["O", 0.0416, 0.6623, 0.7721], ["Ta", 0.0021, 0.4094, 0.6074], ["O", 0.5618, 0.5958, 0.5371], ["O", 0.2025, 0.9206, 0.5698], ["O", 0.7773, 0.6112, 0.5921], ["O", 0.0937, 0.992, 0.6546], ["O", 0.7525, 0.2716, 0.3544], ["Ta", 0.7632, 0.6836, 0.8446], ["Ta", 0.8877, 0.5144, 0.769], ["O", 0.351, 0.0917, 0.6439], ["Ta", 0.0597, 0.4959, 0.3251], ["O", 0.894, 0.3751, 0.7894], ["O", 0.5867, 0.6191, 0.6828], ["O", 0.9562, 0.0754, 0.6731], ["O", 0.4694, 0.8133, 0.6506], ["O", 0.1025, 0.3687, 0.7706], ["O", 0.5065, 0.3978, 0.3501], ["O", 0.7993, 0.5538, 0.2705], ["O", 0.5936, 0.6357, 0.4249], ["O", 0.4737, 0.3852, 0.455], ["O", 0.1363, 0.3911, 0.3153], ["Ta", 0.424, 0.245, 0.6042], ["O", 0.7905, 0.5108, 0.3633], ["Ta", 0.945, 0.3784, 0.4628], ["O", 0.967, 0.8281, 0.2833], ["O", 0.7188, 0.7011, 0.3257], ["O", 0.5181, 0.7753, 0.7366], ["O", 0.7087, 0.0527, 0.5738], ["Ta", 0.933, 0.9255, 0.7053], ["Ta", 0.6342, 0.1613, 0.4043], ["Ta", 0.6861, 0.2135, 0.5666], ["O", 0.3595, 0.4853, 0.736], ["O", 0.8278, 0.2795, 0.6098], ["O", 0.0245, 0.6403, 0.3356], ["Ta", 0.9455, 0.2315, 0.7944], ["O", 0.2328, 0.2044, 0.4748], ["O", 0.4407, 0.8029, 0.9018], ["O", 0.5776, 0.5595, 0.2463], ["O", 0.0631, 0.3253, 0.4474], ["Ta", 0.0912, 0.1694, 0.6255], ["O", 0.238, 0.7366, 0.5458], ["O", 0.6587, 0.7343, 0.8831], ["O", 0.6961, 0.9863, 0.6723], ["O", 0.7114, 0.8408, 0.2393], ["O", 0.2337, 0.1598, 0.8091], ["O", 0.6474, 0.6339, 0.7881], ["O", 0.0479, 0.9213, 0.7536], ["O", 0.9274, 0.5286, 0.6046], ["O", 0.0559, 0.0644, 0.8889], ["O", 0.1155, 0.1794, 0.3592], ["Ta", 0.2047, 0.9304, 0.6388], ["O", 0.5086, 0.4197, 0.6193], ["Ta", 0.3199, 0.7079, 0.5983], ["O", 0.7919, 0.2393, 0.4518], ["Ta", 0.6016, 0.7442, 0.2932], ["Ta", 0.3683, 0.8156, 0.7101], ["O", 0.3082, 0.4035, 0.2598], ["O", 0.0643, 0.1454, 0.2525], ["Ta", 0.1804, 0.2449, 0.2942], ["Ta", 0.1945, 0.8392, 0.5036], ["O", 0.7638, 0.6169, 0.4919], ["Ta", 0.7592, 0.3992, 0.31], ["O", 0.8976, 0.5129, 0.4604], ["O", 0.1785, 0.3103, 0.676], ["O", 0.9185, 0.4152, 0.2841], ["O", 0.7981, 0.5493, 0.8141], ["O", 0.302, 0.1847, 0.2915], ["Ta", 0.8491, 0.5612, 0.5327], ["O", 0.4448, 0.5883, 0.3398], ["Ta", 0.1432, 0.2379, 0.4263], ["Ta", 0.8881, 0.6341, 0.6472], ["O", 0.7902, 0.6157, 0.9057], ["O", 0.4106, 0.6024, 0.6079], ["O", 0.8215, 0.8538, 0.5052], ["O", 0.4797, 0.8396, 0.5604], ["O", 0.0742, 0.9056, 0.4865], ["Ta", 0.8592, 0.6854, 0.3204], ["O", 0.3063, 0.0186, 0.4798], ["O", 0.0109, 0.6946, 0.5272], ["Ta", 0.6256, 0.9059, 0.6108], ["O", 0.9193, 0.7408, 0.3898], ["O", 0.2165, 0.6226, 0.2995], ["O", 0.1778, 0.5464, 0.6025], ["O", 0.2692, 0.6323, 0.7067], ["O", 0.0232, 0.0608, 0.5652], ["O", 0.5535, 0.2243, 0.4423], ["O", 0.8299, 0.5195, 0.7041], ["O", 0.4435, 0.6407, 0.8174], ["O", 0.5966, 0.0026, 0.4258], ["Ta", 0.5227, 0.9243, 0.4909], ["O", 0.3588, 0.8509, 0.474], ["Ta", 0.9862, 0.9825, 0.5028], ["O", 0.0442, 0.2782, 0.5967], ["O", 0.5965, 0.817, 0.4844], ["Ta", 0.4663, 0.4738, 0.4028], ["Ta", 0.5178, 0.6236, 0.7452], ["O", 0.8569, 0.7681, 0.675], ["Ta", 0.9828, 0.6357, 0.4068], ["O", 0.5938, 0.3027, 0.2881], ["Ta", 0.5418, 0.7742, 0.8556], ["O", 0.9358, 0.2275, 0.8648], ["O", 0.568, 0.0848, 0.5185], ["O", 0.0222, 0.48, 0.3952], ["O", 0.6082, 0.8629, 0.3297], ["Ta", 0.5548, 0.5959, 0.6104], ["O", 0.7881, 0.1327, 0.7627], ["O", 0.9914, 0.1084, 0.7902], ["O", 0.4363, 0.2352, 0.5361], ["O", 0.2897, 0.4013, 0.4052], ["O", 0.6316, 0.9136, 0.8165], ["Ta", 0.171, 0.8357, 0.7757], ["O", 0.2989, 0.7988, 0.7831], ["O", 0.6724, 0.7843, 0.6025], ["Ta", 0.3235, 0.5493, 0.2913], ["O", 0.5038, 0.1146, 0.3531], ["Ta", 0.3862, 0.1885, 0.4673], ["O", 0.7888, 0.9012, 0.7404], ["O", 0.3451, 0.1808, 0.3935], ["O", 0.9927, 0.0828, 0.4489], ["O", 0.7447, 0.3712, 0.5342], ["O", 0.0375, 0.4255, 0.6784], ["O", 0.2811, 0.8102, 0.6424], ["O", 0.2593, 0.2223, 0.6035], ["O", 0.053, 0.7551, 0.6519], ["Ta", 0.6631, 0.7053, 0.4881], ["O", 0.5748, 0.2185, 0.6103], ["Ta", 0.439, 0.2217, 0.3342], ["O", 0.256, 0.9066, 0.7142], ["O", 0.1672, 0.9177, 0.8328], ["O", 0.9002, 0.8306, 0.8343], ["O", 0.9862, 0.41, 0.5291], ["Ta", 0.6671, 0.9661, 0.7422], ["O", 0.44, 0.6774, 0.252], ["H", 0.0015, 0.9145, 0.2735], ["H", 0.6413, 0.537, 0.2541], ["H", 0.4965, 0.4828, 0.2472], ["H", 0.7598, 0.9308, 0.2424], ["H", 0.3659, 0.8058, 0.8933], ["H", 0.1274, 0.1333, 0.9049], ["H", 0.957, 0.1716, 0.8828], ["H", 0.811, 0.55, 0.9037]]}, "structure_after_r2scan": {"lattice_angstrom": [[12.271, 0.0, 0.0], [-6.135, 10.627, 0.0], [0.0, 0.0, 26.7]], "sites_fractional": [["Mo", 0.1067, 0.5798, 0.0744], ["Te", 0.7737, 0.2483, 0.0067], ["Te", 0.7728, 0.2483, 0.1418], ["Mo", 0.2725, 0.9153, 0.074], ["Te", 0.9411, 0.5808, 0.0069], ["Te", 0.9405, 0.5816, 0.1414], ["Mo", 0.106, 0.0806, 0.0736], ["Te", 0.775, 0.7504, 0.0066], ["Te", 0.7741, 0.7469, 0.1405], ["Mo", 0.2724, 0.4138, 0.073], ["Te", 0.9385, 0.0819, 0.0071], ["Te", 0.939, 0.0807, 0.141], ["Mo", 0.4405, 0.7491, 0.0733], ["Te", 0.1054, 0.4138, 0.0063], ["Te", 0.1082, 0.4145, 0.142], ["Mo", 0.4401, 0.2479, 0.0731], ["Te", 0.1067, 0.9149, 0.0057], ["Te", 0.1062, 0.9151, 0.1416], ["Mo", 0.6079, 0.581, 0.0728], ["Te", 0.2723, 0.2469, 0.006], ["Te", 0.2735, 0.2479, 0.1405], ["Mo", 0.7724, 0.9145, 0.0742], ["Te", 0.4404, 0.582, 0.0058], ["Te", 0.4405, 0.5808, 0.1393], ["Mo", 0.6068, 0.082, 0.0739], ["Te", 0.2715, 0.7475, 0.0075], ["Te", 0.274, 0.7483, 0.1413], ["Mo", 0.7731, 0.4143, 0.074], ["Te", 0.4398, 0.0804, 0.0062], ["Te", 0.4397, 0.0823, 0.1411], ["Mo", 0.9416, 0.7487, 0.0735], ["Te", 0.6073, 0.414, 0.0058], ["Te", 0.606, 0.4145, 0.1409], ["Mo", 0.9399, 0.2491, 0.0745], ["Te", 0.6084, 0.9161, 0.0065], ["Te", 0.6056, 0.9148, 0.1411], ["O", 0.5253, 0.9884, 0.7286], ["O", 0.1455, 0.761, 0.4398], ["Ta", 0.0991, 0.0469, 0.8205], ["Ta", 0.203, 0.4608, 0.7112], ["O", 0.05, 0.6801, 0.773], ["Ta", 0.0163, 0.4278, 0.6068], ["O", 0.578, 0.6142, 0.536], ["O", 0.2168, 0.9405, 0.5694], ["O", 0.7919, 0.6302, 0.5915], ["O", 0.1068, 0.0108, 0.6544], ["O", 0.7691, 0.2912, 0.3548], ["Ta", 0.7704, 0.6952, 0.8449], ["Ta", 0.8971, 0.5293, 0.7688], ["O", 0.3659, 0.1101, 0.6443], ["Ta", 0.0792, 0.5185, 0.3248], ["O", 0.9086, 0.3913, 0.7871], ["O", 0.5986, 0.6381, 0.6818], ["O", 0.9666, 0.0918, 0.6715], ["O", 0.4824, 0.8288, 0.6496], ["O", 0.1173, 0.3857, 0.7703], ["O", 0.5203, 0.4163, 0.3504], ["O", 0.818, 0.5764, 0.272], ["O", 0.6108, 0.6553, 0.4251], ["O", 0.488, 0.4036, 0.454], ["O", 0.1576, 0.4157, 0.3162], ["Ta", 0.4382, 0.2629, 0.6038], ["O", 0.8073, 0.5294, 0.3643], ["Ta", 0.9598, 0.3958, 0.462], ["O", 0.9901, 0.8528, 0.2866], ["O", 0.7392, 0.7243, 0.3278], ["O", 0.5309, 0.7927, 0.7345], ["O", 0.722, 0.0704, 0.5734], ["Ta", 0.9458, 0.944, 0.7051], ["Ta", 0.6486, 0.1796, 0.4034], ["Ta", 0.7001, 0.2328, 0.5659], ["O", 0.3725, 0.5008, 0.7354], ["O", 0.8415, 0.298, 0.609], ["O", 0.0413, 0.662, 0.336], ["Ta", 0.9573, 0.2485, 0.7934], ["O", 0.2457, 0.2195, 0.4736], ["O", 0.4448, 0.8151, 0.9025], ["O", 0.6029, 0.5878, 0.2493], ["O", 0.0753, 0.3404, 0.4461], ["Ta", 0.1032, 0.1855, 0.6246], ["O", 0.2533, 0.7574, 0.5458], ["O", 0.6678, 0.7531, 0.8801], ["O", 0.708, 0.0014, 0.6721], ["O", 0.7493, 0.8789, 0.2454], ["O", 0.2443, 0.1757, 0.8091], ["O", 0.6561, 0.645, 0.7872], ["O", 0.0602, 0.9381, 0.7528], ["O", 0.9409, 0.5466, 0.6036], ["O", 0.0639, 0.0824, 0.8875], ["O", 0.1356, 0.2029, 0.3571], ["Ta", 0.219, 0.9501, 0.6386], ["O", 0.5225, 0.4379, 0.6179], ["Ta", 0.3348, 0.7269, 0.5977], ["O", 0.8058, 0.257, 0.4524], ["Ta", 0.6272, 0.7729, 0.2933], ["Ta", 0.3795, 0.8338, 0.7092], ["O", 0.3271, 0.4303, 0.2581], ["O", 0.0818, 0.1774, 0.2502], ["Ta", 0.1999, 0.2714, 0.2917], ["Ta", 0.2115, 0.8603, 0.5028], ["O", 0.7815, 0.6371, 0.4918], ["Ta", 0.7784, 0.4209, 0.3103], ["O", 0.9139, 0.5314, 0.4607], ["O", 0.1888, 0.3248, 0.6761], ["O", 0.9376, 0.4366, 0.2842], ["O", 0.8033, 0.5588, 0.8131], ["O", 0.3193, 0.2074, 0.2901], ["Ta", 0.8662, 0.5802, 0.5325], ["O", 0.4585, 0.6069, 0.3409], ["Ta", 0.1585, 0.2563, 0.4243], ["Ta", 0.902, 0.6532, 0.6468], ["O", 0.79, 0.6232, 0.9054], ["O", 0.425, 0.6193, 0.6059], ["O", 0.8403, 0.875, 0.5038], ["O", 0.4936, 0.8583, 0.56], ["O", 0.0923, 0.9255, 0.4854], ["Ta", 0.8786, 0.7082, 0.3216], ["O", 0.3236, 0.0378, 0.4785], ["O", 0.0272, 0.7142, 0.5269], ["Ta", 0.6394, 0.923, 0.6104], ["O", 0.935, 0.759, 0.3919], ["O", 0.2346, 0.6456, 0.2987], ["O", 0.1913, 0.565, 0.6013], ["O", 0.2833, 0.6496, 0.704], ["O", 0.0395, 0.0819, 0.5634], ["O", 0.5702, 0.2446, 0.4418], ["O", 0.8447, 0.5399, 0.7031], ["O", 0.4567, 0.6634, 0.8154], ["O", 0.6119, 0.0213, 0.4256], ["Ta", 0.5393, 0.9431, 0.4905], ["O", 0.3752, 0.8688, 0.4738], ["Ta", 0.0048, 0.0036, 0.5008], ["O", 0.059, 0.2976, 0.5963], ["O", 0.6133, 0.8361, 0.485], ["Ta", 0.4811, 0.4949, 0.4022], ["Ta", 0.5298, 0.6408, 0.7452], ["O", 0.8713, 0.7882, 0.6739], ["Ta", 0.9994, 0.6545, 0.4072], ["O", 0.6122, 0.324, 0.289], ["Ta", 0.5482, 0.7932, 0.8563], ["O", 0.9464, 0.2408, 0.8631], ["O", 0.5816, 0.103, 0.5183], ["O", 0.0386, 0.5, 0.3952], ["O", 0.6217, 0.8812, 0.3324], ["Ta", 0.5702, 0.6148, 0.6097], ["O", 0.8003, 0.1478, 0.7615], ["O", 0.003, 0.124, 0.7873], ["O", 0.4471, 0.2524, 0.5356], ["O", 0.3053, 0.4223, 0.4071], ["O", 0.6358, 0.9317, 0.8155], ["Ta", 0.1811, 0.8516, 0.7758], ["O", 0.3097, 0.8138, 0.7809], ["O", 0.6877, 0.8027, 0.6011], ["Ta", 0.3454, 0.5765, 0.29], ["O", 0.5192, 0.134, 0.353], ["Ta", 0.4017, 0.2088, 0.4657], ["O", 0.7993, 0.9166, 0.74], ["O", 0.3606, 0.1993, 0.3925], ["O", 0.0075, 0.0998, 0.4463], ["O", 0.7583, 0.3904, 0.5339], ["O", 0.0511, 0.4422, 0.6775], ["O", 0.2984, 0.8332, 0.641], ["O", 0.2731, 0.239, 0.6046], ["O", 0.0674, 0.7736, 0.6506], ["Ta", 0.6813, 0.7249, 0.4879], ["O", 0.5891, 0.2369, 0.6099], ["Ta", 0.4551, 0.2422, 0.3326], ["O", 0.2646, 0.9209, 0.7133], ["O", 0.178, 0.9347, 0.8323], ["O", 0.9104, 0.8402, 0.834], ["O", 0.0004, 0.4275, 0.5284], ["Ta", 0.6781, 0.981, 0.7425], ["O", 0.468, 0.7069, 0.2529], ["H", 0.0, 0.9288, 0.2718], ["H", 0.665, 0.5607, 0.2529], ["H", 0.5225, 0.5148, 0.2416], ["H", 0.7903, 0.9693, 0.2452], ["H", 0.3582, 0.766, 0.9129], ["H", 0.1339, 0.149, 0.9055], ["H", 0.966, 0.1845, 0.882], ["H", 0.7791, 0.5402, 0.9085]]}, "definitions": "The barrier for holes is the channel's valence edge less the insulator's, and that for electrons is the insulator's conduction edge less the channel's. By our own rule, the glass's valence edge passes over one filled level for every 20 anions, which in oxides usually puts it 0.2 to 0.7 eV under the highest, and with nitrogen can put it further. Its conduction edge passes over up to as many empty levels that are spread over fewer than ten atoms.", "run_times": ["r²SCAN and HSE06 on the channel in our DFT code, 2 runs (3 to 12 atoms): 17 to 235 s each on 16 vCPUs (AMD EPYC, Intel Xeon).", "melt, quench and vibrations of the glass with PET-MAD, 6 runs (98 atoms): 900 to 1,981 s each on 4 vCPUs (AMD EPYC, Intel Xeon).", "r²SCAN relaxation of the glass in our DFT code, 6 runs (98 atoms): 135 to 507 s each on 16 vCPUs (AMD EPYC, Intel Xeon).", "levels of the glass in our DFT code, once with HSE06 and twice with dielectric-dependent PBE0, 6 runs (98 atoms): 205 to 414 s each on 16 vCPUs (AMD EPYC).", "melt and quench of the film with PET-MAD, 16 runs (145 atoms): 1,955 to 2,826 s each on 4 vCPUs (AMD EPYC).", "relaxation of the sheet on the film with PET-MAD and D3, 16 runs (181 atoms): 426 to 715 s each on 4 vCPUs (AMD EPYC).", "r²SCAN+rVV10 relaxation of the stack in our DFT code, 16 runs (181 atoms): 100 to 354 s each on 16 vCPUs (AMD EPYC, Intel Xeon)."]}